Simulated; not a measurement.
{"formula": "Ra2TeF2", "space_group": "I4/mmm", "property": "refractive index and optical absorption", "method": {"name": "r²SCAN with spin–orbit coupling, by independent particles, with the shift that would give HSE06's gap without the coupling, and without excitons, local fields or phonons", "program": "dft", "known_error": "In our tests it missed 15 measured gaps of compounds of Tl, Pb or Bi by 0.4 eV on average, mostly too low, and eight refractive indices were 4% too high."}, "notes": ["Each transition is smeared by 0.1 eV, which limits how well an onset is placed.", "The onsets share the error of HSE06's gap. In our tests on 150 semiconductors to which it gave 1 to 4 eV, HSE06 missed the measured gap by 0.3 eV on average, and was up to about 1 eV too narrow in ionic ones.", "The remaining notes are on the crystal's structure and ground state.", "Nearly all the compounds of Ra from which the hull is built are copies of like elements' compounds, so a missing competing phase is likelier than usual.", "The gap in r²SCAN+rVV10 is typically 20 to 30% too narrow, by our tests.", "With spin–orbit coupling a gap in r²SCAN+rVV10 is usually too narrow, so it needn't be nearer the real one than the gap without."], "values": {"refractive_index_at_long_wavelengths": 2.06, "electronic_permittivity": 4.25, "refractive_index_at_589_nm": 2.16, "refractive_index_at_589_nm_by_polarisation": {"across c": 2.19, "along c": 2.09}, "birefringence_at_long_wavelengths": 0.07, "birefringence_at_589_nm": 0.1, "abbe_number": 15, "onset_of_direct_absorption_at_1_per_μm_eV": 3.31, "onset_above_band_gap_eV": 0.22, "onset_of_direct_absorption_at_10_per_μm_eV": 3.92, "direct_absorption_at_589_nm_per_μm": 0, "efficiency_of_an_ideal_solar_cell_0.5_μm_thick_by_direct_absorption_percent": 2.4}, "structure": {"cell": {"a": 4.48, "c": 14.264}, "sites": [["Ra", "4e", 0, 0, 0.3581], ["Te", "2a", 0, 0, 0], ["F", "4d", 0, 0.5, 0.25]], "relaxed_in": "r²SCAN+rVV10", "starting_structure": "a guess, made by putting other elements into another crystal's structure, with its cell estimated from like compounds, by learned potentials and a fit to DFT's volumes"}, "ground_state": {"method": "r²SCAN+rVV10", "program": "dft", "energy_above_hull_meV_per_atom": 0, "magnetic_order": "none"}, "notes_on_the_results": {"notes": ["Every transition is moved up by 0.45 eV, which without the coupling would make the least direct gap 3.39 eV, as in HSE06. The coupling narrows r²SCAN's least direct gap by 0.30 eV, to 2.65 eV, which the shift makes 3.10 eV. It narrows r²SCAN's band gap by 0.29 eV, and the same change turns the 3.39 eV in HSE06 into 3.10 eV.", "Some polarisation reaches 1 per μm at 3.27 eV, and at 3.85 eV all of them do, a spread of 0.58 eV. By axis, it is first reached at 3.27 eV across c and 3.85 eV along c.", "Up to 10 eV, the mean ε₂, smoothed by 0.1 eV, has a peak of 7.6 at 6.0 eV.", "Sunlight (AM1.5G) offers 1.4 mA/cm² above the band gap of 3.10 eV, of which a film 500 nm thick on a mirror, with no reflection at its front, absorbs 0.9. With only the radiative loss of a perfect absorber with that gap, a film's efficiency would be 2.4%.", "Without the coupling, by the same functional and shift, absorption would reach 1 per μm at 3.47 eV, which is 0.08 eV above its band gap of 3.39 eV; the spread between polarisations would be 0.93 eV; the index at 589 nm would be 2.15; the Abbe number would be 15.4; a film's efficiency would be 1.4%."]}, "run_times": {"this_property": ["r²SCAN single point, 2 runs (5 atoms): 5 s (75 k-points) and 15 s (288 k-points) on 4 vCPUs (Intel Xeon).", "r²SCAN single point with band energies, 4 runs (5 atoms, 75 k-points): from 7 s (bands at 6 k-points) to 15 s (bands at 54 k-points) on 4 vCPUs (Intel Xeon), summing to 42 s.", "HSE06 single point with band energies (5 atoms, 75 k-points, bands at 2 k-points): 20 s on 16 vCPUs (Intel Xeon).", "r²SCAN+SOC single point with band energies (5 atoms, 75 k-points, with a search for the band edges over many further k-points): 41 s on 16 vCPUs (Intel Xeon).", "r²SCAN+SOC single point with independent-particle optics (5 atoms, 147 k-points, 18,375-point k-mesh for the optics, 72 empty bands): 22 min on 32 vCPUs (Intel Xeon).", "r²SCAN single point with independent-particle optics (5 atoms, 147 k-points, 18,375-point k-mesh for the optics, 36 empty bands): 2.2 min on 16 vCPUs (Intel Xeon).", "r²SCAN single point with independent-particle optics (5 atoms, 147 k-points, 36 empty bands, k·p interpolation between the k-points): 2.0 min on 4 vCPUs (Intel Xeon).", "Together these used 13 vCPU-hours."]}}